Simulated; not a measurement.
{"formula": "GdNpPO", "space_group": "Pmc2_1", "property": "orbital make-up of the electronic states", "method": {"name": "r²SCAN, with Löwdin's projections of the states", "program": "our DFT code", "known_error": "In our tests on 61 crystals, our DFT code and VASP agreed within 0.05 eV on a centre and 1 point on a share nine times in ten, but another choice of orbitals often changes a share by 10 to 60% of itself, and typically moves a centre by 0.1 eV, or by 0.3 for an early metal's d and 0.7 for a metal's p."}, "notes": ["Our DFT code projects the states on free atoms' orbitals, made orthogonal by Löwdin's method, and our own script averages over energy, so counts and shares are approximate.", "A shell's centre is the mean energy of the middle 80% of its filled states, over all its element's atoms, and its marks are the means around their 10% and 90% points. Its count includes its share of the bonds, so a formally empty shell has one too.", "What a shell has below the lowest energy that is counted, as in the 2s bands of N, O and F, is left out, so its count can be short.", "r²SCAN puts Gd's filled 4f states about 3 eV too high, and its empty ones too low.", "Energies are from the valence-band top, and states are counted down to −12 eV. A shell may have gaps between its marks, so its centre is a mean and needn't be a level. Weight in a distant band can pull a mark far out, and the centre too.", "In reality the 5f states of Np are much changed by spin–orbit coupling and by correlation, which are left out, so their figures are only a rough guide.", "The shares of the highest filled and the lowest empty state are means over any states that are degenerate with them. Those within 0.3 eV can differ, since a flatter band nearby can outweigh that state.", "The rest of the states lies in shells that aren't named, such as most elements' outer s, or in no orbital, as between the atoms. Most metals' empty p shells aren't projected on, so their neighbours' counts and shares take in part of that weight.", "The d shells of Gd and Np are wide enough to take in part of the neighbours' states, so their weight in the filled states can be too high.", "These states are calculated without spin–orbit coupling, which would split Gd 4f.", "The remaining notes are on the crystal's structure and ground state.", "A partly filled 5f shell has several states in r²SCAN, and a calculation can end in one that is up to 0.1 eV per atom above the lowest, with another gap and another ranking of the magnetic orders.", "The ground state's moments on neptunium are the spins alone, without the orbital moments that spin–orbit coupling brings. The real moments on neptunium, and their order, may be quite different, or they may vanish.", "r²SCAN puts the filled 5f levels of neptunium too high and the empty ones too low, so the real gap may be much wider than r²SCAN's.", "The ground state's two gaps alone don't show whether spin–orbit coupling has inverted the bands.", "r²SCAN can choose the wrong magnetic order, or give one to a crystal that really has none."], "caution": "The crystal's structure or ground state is in some doubt; see the notes after the results.", "structure": {"cell": {"a": 4.194, "b": 7.749, "c": 5.779}, "sites": [["Gd", "2a", 0, 0.1221, 0], ["Np", "2b", 0.5, 0.298, 0.4539], ["P", "2b", 0.5, 0.3438, 0.9529], ["O", "2a", 0, 0.1691, 0.3929]], "relaxed_in": "r²SCAN", "starting_structure": "a calculated one from the Open Quantum Materials Database"}, "values": {"filled_shells": {"Gd 5d": {"electrons_per_atom": 1.8, "centre_eV": -3.1, "lower_mark_eV": -7.4, "upper_mark_eV": -0.4}, "Gd 4f": {"electrons_per_atom": 7.1, "centre_eV": -5.52, "lower_mark_eV": -5.9, "upper_mark_eV": -5.2}, "Np 6d": {"electrons_per_atom": 1.9, "centre_eV": -3.51, "lower_mark_eV": -8.4, "upper_mark_eV": -0.4}, "Np 5f": {"electrons_per_atom": 4.1, "centre_eV": -0.89, "lower_mark_eV": -2.1, "upper_mark_eV": -0.5}, "P 3p": {"electrons_per_atom": 3.7, "centre_eV": -2.61, "lower_mark_eV": -3.5, "upper_mark_eV": -1.7}, "O 2p": {"electrons_per_atom": 4.7, "centre_eV": -5.6, "lower_mark_eV": -6.2, "upper_mark_eV": -4.7}}, "shares_within_0.3_eV_of_the_valence_band_top_percent": {"Np 5f": 25, "Gd 5d": 24, "Np 6d": 24, "P 3p": 9, "O 2p": 3, "Gd 4f": 3, "the rest": 11}, "shares_within_0.3_eV_of_the_conduction_band_bottom_percent": {"Gd 5d": 41, "Np 6d": 29, "Np 5f": 13, "P 3p": 4, "O 2p": 3, "Gd 4f": 3, "the rest": 7}, "shares_of_the_highest_filled_state_percent": {"Np 5f": 37, "P 3p": 21, "Gd 5d": 15, "Np 6d": 13, "O 2p": 3, "Gd 4f": 1, "the rest": 9}, "shares_of_the_lowest_empty_state_percent": {"Np 6d": 41, "Gd 5d": 41, "O 2p": 5, "Np 5f": 4, "P 3p": 2, "Gd 4f": 2, "the rest": 5}}, "ground_state": {"method": "r²SCAN", "program": "our DFT code", "energy_above_hull_meV_per_atom": 277, "magnetic_order": "antiferromagnetic"}, "notes_on_the_results": {"notes": ["The remaining notes are on the crystal's structure and ground state.", "In its magnetic order, a distortion shifts atoms by up to 0.02 Å, which is averaged out in the structure that is given."]}, "run_times": {"this_property": ["Our DFT code, r²SCAN single point with density of states (16 atoms, 80 k-points, 560-point k-mesh for the density of states, spin-polarised): 5.7 min on 16 vCPUs (Intel Xeon)."]}}